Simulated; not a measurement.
{"formula": "CsRh(SeO4)2", "space_group": "P-3", "property": "effective masses", "method": {"name": "r²SCAN without spin–orbit coupling or phonons, as the bare bands' conductivity masses, averaged over each edge's carriers at 300 K", "program": "The DFT code and BoltzTraP2 26.3.1"}, "notes": ["A carrier's mass is the harmonic mean over directions.", "The distance to the next band is the least at one k-point, among the states within 0.1 eV of the edge.", "Values are capped at 50 mₑ. A heavier mass is only rough, and the interpolation's noise can make it far too light.", "Coordinates of k are in the reciprocal axes of the conventional cell.", "The remaining notes are on the crystal's structure and ground state.", "In our tests on compounds of Rh, Ir, Pd, Pt or Au with oxygen or a halogen, the gap in r²SCAN was typically 30 to 50% narrower than HSE06's, which may itself be too wide."], "caution": "Some of these results are doubtful; see the notes after them.", "values": {"electron_mass_mₑ": 5.5, "electron_masses_by_direction_mₑ": {"in the ab plane": 4.0, "along c": 19}, "electron_density_of_states_mass_mₑ": 13, "effective_density_of_conduction_states_at_300_K_per_cm3": 1.2e+21, "conduction_bottom_at": "near k = (0.2, 0.14, 0.49)", "distance_to_the_next_conduction_band_eV": 0.05, "hole_mass_mₑ": 21, "hole_masses_by_direction_mₑ": {"in the ab plane": 15, "along c": "over 50"}, "hole_density_of_states_mass_mₑ": 25, "effective_density_of_valence_states_at_300_K_per_cm3": 3.1e+21, "valence_top_at": "L", "distance_to_the_next_valence_band_eV": 0.29}, "structure": {"cell": {"a": 4.953, "c": 9.198}, "sites": [["Cs", "1a", 0, 0, 0], ["Rh", "1b", 0, 0, 0.5], ["Se", "2d", "1/3", "2/3", 0.3132], ["O", "2d", "1/3", "2/3", 0.1369], ["O", "6g", 0.0206, 0.3353, 0.3674]], "relaxed_in": "r²SCAN", "starting_structure": "a calculated one, made by putting other elements into a structure from the Materials Project or the Crystallography Open Database and relaxing it with the learned potential PET-OMat"}, "ground_state": {"method": "r²SCAN", "program": "dft", "energy_above_hull_meV_per_atom": 0, "magnetic_order": "none"}, "notes_on_the_results": {"notes": ["Holes, whose edge lies at L: 14.6 mₑ in the ab plane and 180 along c, with a harmonic mean of 21.0. Their density-of-states mass, with all bands and valleys, is 24.7 mₑ. At the edge's own wavevector, the next band lies 0.34 eV lower. Among the states within 0.1 eV of the edge, that vertical distance falls to about 0.29 eV.", "The gap of these bands, 2.21 eV, is well under HSE06's with spin–orbit coupling, 3.84, but HSE06 can overstate the gaps of such compounds, so either may be the nearer."], "on_the_method": {"known_error": "We have no test on bands as narrow as its electrons' and holes', whose masses depend strongly on the functional, and whose real carriers often hop as small polarons."}}, "run_times": {"this_property": ["r²SCAN single point with band energies, 2 runs (12 atoms, 75 k-points): 4 s (bands at 1 k-point) and 15 s (bands at 58 k-points) on 4 vCPUs.", "r²SCAN single point with band energies, 3 runs (12 atoms, 75 k-points): from 11 s (bands at 320 k-points) to 17 s (bands at 282 k-points) on 16 vCPUs (Intel Xeon), summing to 43 s.", "BoltzTraP2, band interpolation and Boltzmann transport (12 atoms, 4 bands, 300 irreducible k-points): 3 s on 4 vCPUs (AMD EPYC).", "Together these used 13 vCPU-minutes."]}}